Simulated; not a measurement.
{"formula": "Mg5AgIn", "space_group": "P4/mmm", "property": "orbital make-up of the electronic states", "method": {"name": "r²SCAN, with Löwdin's projections of the states", "program": "our DFT code", "known_error": "In our tests on 61 crystals, our DFT code and VASP agreed within 0.05 eV on a centre and 1 point on a share nine times in ten, but another choice of orbitals often changes a share by 10 to 60% of itself, and typically moves a centre by 0.1 eV, or by 0.3 for an early metal's d and 0.7 for a metal's p."}, "notes": ["Our DFT code projects the states on free atoms' orbitals, made orthogonal by Löwdin's method, and our own script averages over energy, so counts and shares are approximate.", "A shell's centre is the mean energy of the middle 80% of its filled states, over all its element's atoms, and its marks are the means around their 10% and 90% points. Its count includes its share of the bonds, so a formally empty shell has one too.", "Energies are from the Fermi level, and states are counted down to −12 eV, or −17 for In 5s and In 5p. A shell may have gaps between its marks, so its centre is a mean and needn't be a level. Weight in a distant band can pull a mark far out, and the centre too.", "Densities of states are of both spins, and are converged to about 5%, except beside narrow peaks and in dips. Those at the Fermi level are averaged over about 0.1 eV, so beside a steep edge they take in its tail.", "These states are calculated without spin–orbit coupling, which would split In 5p."], "caution": "Some of these results are doubtful; see the notes after them.", "structure": {"cell": {"a": 4.569, "c": 7.527}, "sites": [["Mg", "1a", 0, 0, 0], ["Mg", "4i", 0, 0.5, 0.2874], ["Ag", "1d", 0.5, 0.5, 0.5], ["In", "1c", 0.5, 0.5, 0]], "relaxed_in": "r²SCAN", "starting_structure": "a calculated one from the Alexandria database"}, "values": {"filled_shells": {"Ag 4d": {"electrons_per_atom": 9.9, "centre_eV": -5.64, "lower_mark_eV": -5.9, "upper_mark_eV": -5.3}, "In 5s": {"electrons_per_atom": 1.7, "centre_eV": -5.56, "lower_mark_eV": -7.7, "upper_mark_eV": -1.9}, "In 5p": {"electrons_per_atom": 3.6, "centre_eV": -2.53, "lower_mark_eV": -5.2, "upper_mark_eV": -0.5}}, "states_at_the_fermi_level_per_eV_per_atom": 0.34, "mean_states_per_eV_per_atom_in_ranges_from_the_fermi_level": {"−1.5 to 0 eV": 0.38, "−0.3 to 0 eV": 0.34, "0 to 0.3 eV": 0.35, "0 to 1.5 eV": 0.35}, "shares_at_the_fermi_level_percent": {"In 5p": 25, "In 5s": 3, "Ag 4d": 1, "the rest": 72}, "states_at_the_fermi_level_per_eV_per_atom_of_its_element": {"Ag 4d": 0.019, "In 5s": 0.062, "In 5p": 0.59}}, "ground_state": {"method": "r²SCAN", "program": "our DFT code", "energy_above_hull_meV_per_atom": 73, "magnetic_order": "none"}, "notes_on_the_results": {"notes": ["Within 1.5 eV of the Fermi level the density of states, per eV and atom and averaged over about 0.1 eV, is highest (0.43) at the upper end of that range. Within 1.5 eV of the Fermi level it is lowest (0.31) at +0.70 eV.", "The rest of the states lies in shells that aren't named, such as most elements' outer s, or in no orbital, as between the atoms. At the Fermi level it is so large that the named shells are a poor description. Most metals' empty p shells aren't projected on, so their neighbours' counts and shares take in part of that weight."]}, "run_times": {"this_property": ["Our DFT code, r²SCAN single point with density of states (7 atoms, 320 k-points, 2,025-point k-mesh for the density of states): 39 s on 4 vCPUs (AMD EPYC)."]}}